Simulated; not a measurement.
{"formula": "IrInGe", "space_group": "Pnma", "property": "optical response and colour of a metal", "method": {"name": "r²SCAN", "program": "dft", "known_error": "In our tests on 21 metals, its reflectance near 633 nm missed the measured one by 4 percentage points in the median, but by 19 to 28 in copper, TiN and AuAl₂, and in an earlier test by 38 in VN."}, "notes": ["The spectrum is that of independent particles, without local fields or spin–orbit coupling. The free electrons' damping isn't calculated, but taken as 0.1 eV. The transitions between bands are smeared by 0.1 eV, and their lifetimes, which would smooth peaks and dips, are left out.", "A reflectance is a flat surface's at normal incidence, and the colour is that of its mirror reflection in daylight. They and ε are means over polarisations. The film is free-standing and has that mean ε, and the sunlight is AM1.5G. The sphere is far smaller than the wavelength, and a value for a range is a mean over photon energy.", "The lowest plasmon is taken as the first energy at which ε₁ rises through zero with an ε₂ under 2, or under 5 if that zero is sharp. The strongest peak of energy loss can lie far higher. Over 8 eV ε₁ often grazes zero, so the plasmon can be many eV wide, and another zero could have counted. Its energy hasn't been tested against measurement."], "caution": "The crystal's structure or ground state is in some doubt; see the notes after the results.", "structure": {"cell": {"a": 6.739, "b": 3.814, "c": 8.139}, "sites": [["Ir", "4c", 0.2227, 0.25, 0.1376], ["In", "4c", 0.4613, 0.25, 0.8426], ["Ge", "4c", 0.3567, 0.25, 0.4403]], "relaxed_in": "r²SCAN", "starting_structure": "a calculated one from the Alexandria database"}, "values": {"unscreened_plasma_energy_of_free_electrons_eV": 4.45, "least_unscreened_plasma_energy_over_polarisations_eV": 4.13, "polarisation_of_plasmon_and_onset": "along b", "lowest_plasmon_eV": 16.94, "interband_onset_eV": null, "reflectance_percent": {"450 nm": 46, "550 nm": 49, "633 nm": 46, "650 nm": 47}, "permittivity_at_633_nm": {"ε1": 2.2, "ε2": 15}, "interband_ε2": {"0.5 eV": 74, "0.75 eV": 49, "1 eV": 32, "1.25 eV": 26, "1.5 eV": 20, "2 eV": 15, "3 eV": 13, "5 eV": 13}, "colour_CIELAB": {"L*": 75, "a*": -2, "b*": 2, "C*": 3}, "sunlight_absorbed_by_an_opaque_piece_percent": 43, "daylight_through_a_10_nm_film_percent": 28, "width_of_hyperbolic_range_eV": 0.0, "absorption_of_a_small_sphere_in_water_um2_per_um3": {"400 to 700 nm": 15, "700 to 1350 nm": 6.4}, "mean_interband_ε2_from_800_to_2500_nm": 37}, "ground_state": {"method": "r²SCAN", "program": "dft", "energy_above_hull_meV_per_atom": 56, "magnetic_order": "none"}, "notes_on_the_results": {"notes": ["The free electrons' plasma energy is 4.45 eV (4.5 along a, 4.7 along b and 4.1 along c). The plasmon is given for light polarised along b, where the crystal conducts best. That polarisation's ε₁ first rises through zero at 1.86 eV, but with an ε₂ of 15 that is too damped to count as a plasmon. The lowest zero that is sharp, or has little loss, is the plasmon at 16.94 eV.", "For light polarised along b, the ε₂ of the transitions between bands is already over 1 at 0.3 eV, the lowest energy that is looked at, so no onset is given. A clear window, in which it stays under 1 just above the plasmon, is looked for only where the plasmon lies under 5 eV.", "At 633 nm, by axis, ε is 0.11 + 17i along a, 1.9 + 16i along b and 4.8 + 11i along c. Depending on the polarisation, it reflects 51% along a, 48% along b and 39% along c, a contrast of 12 points.", "The absorption of a small sphere of it in water has no strong, clear peak between 0.5 and 5 eV, but rises to 36 μm² per μm³ by 5 eV. The sphere's plasmon needs ε₁ near −3.5 and a small ε₂.", "From 2.31 eV to 2.98 eV, ε₁ is negative for one polarisation and positive for another, and that is the widest of several such stretches. But to count as hyperbolic it has to be larger in size than ε₂ in both, and no such range is 0.05 eV wide. Within that stretch it comes nearest at 2.44 eV, where ε is −0.77 + 16i along a, −0.96 + 17i along b and 6.6 + 13i along c.", "The remaining notes are on the crystal's structure and ground state.", "Another structure of this formula, one built by analogy with a form of PtInGe, in space group P4/nmm, lies 26 meV per atom below the crystal."]}, "run_times": {"this_property": ["r²SCAN single point with independent-particle optics (12 atoms, 280 k-points, 140-point k-mesh for the optics, 172 bands, k·p interpolation between the k-points): 2.9 min on 4 vCPUs (Intel Xeon)."]}}